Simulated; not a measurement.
{"formula": "Zn2In3", "space_group": "P6_3/mmc", "property": "electric field gradients and quadrupole couplings", "method": {"name": "r²SCAN", "program": "dft", "known_error": "In our tests on 74 crystals, 83 quadrupole couplings of various elements lay typically 10% from the measured ones, and within 25% four times in five, though small ones can be far off."}, "notes": ["Spin–orbit coupling is left out, which can move the gradients at and beside In. In our tests it moved some heavy elements' by next to nothing, and Bi's in Bi₂Se₃ by over half."], "caution": "Some of these results are doubtful; see the notes after them.", "structure": {"cell": {"a": 4.495, "c": 12.833}, "sites": [["Zn", "4f", "1/3", "2/3", 0.1505], ["In", "2b", 0, 0, 0.25], ["In", "4f", "1/3", "2/3", 0.5697]], "relaxed_in": "r²SCAN", "starting_structure": "a guess, made by putting other elements into another crystal's structure, and relaxing or resizing it with learned potentials"}, "values": {"sites": null}, "ground_state": {"method": "r²SCAN", "program": "dft", "energy_above_hull_meV_per_atom": 15, "magnetic_order": "none"}, "notes_on_the_results": {"notes": ["The gradients are for atoms at rest. Vzz is the tensor's principal value of largest size, in 10²¹ V/m², and η its asymmetry. C_Q is the size of eQVzz/h, for ¹¹⁵In, which has spin 9/2 and Q = +772 mb (Stone, IAEA, INDC(NDS)-0833, 2021). A site's number counts its element's sites in the structure's order. None is given as a value, since a gradient at In didn't settle.", "At In1, Vzz = +5.42 along c and η = 0, so ¹¹⁵In has C_Q = 101 MHz and its highest NQR line at 16.9 MHz.", "The gradient at In2 didn't settle, since its Vzz of about +0.35 changes by 0.12 on a coarser mesh of k-points.", "By Löwdin's projections, In1's p orbital along the axis of Vzz holds 0.66 electrons, and the two across it 0.82 each on average. These counts move charge from anions to cations, so they compare only between sites with like neighbours, and to about 0.03 electron. In our tests an imbalance of under 0.2 electron followed the gradient poorly.", "Vzz at other sites: Zn −1.76.", "At another element's site that isn't called unsure, a coarser mesh of k-points may change the gradient by up to a quarter, or by 0.04 × 10²¹ V/m² where it is small."]}, "run_times": {"this_property": ["r²SCAN single point with electric field gradients (10 atoms, 2,268 k-points): 12 s on 16 vCPUs (AMD EPYC).", "r²SCAN single point with electric field gradients (10 atoms, 980 k-points): 20 s on 4 vCPUs (AMD EPYC).", "r²SCAN single point (10 atoms, 484 k-points): 23 s on 4 vCPUs (AMD EPYC).", "Together these used 6.1 vCPU-minutes."]}}